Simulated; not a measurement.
{"formula": "C6H12Cl2GeSe2", "space_group": "Cmc2_1", "property": "surface energy and band edges", "of": {"face": "(0 1 0)", "termination": "H, with GeCSe2 at 1.07 Å beneath it as cut"}, "method": {"name": "r²SCAN+rVV10 on a slab, with HSE06 for the band edges that are marked so", "program": "dft", "known_error": "In our tests on ten faces, ionisation energies were on average 0.4 eV off in HSE06 and 0.8 in r²SCAN, and up to 1.1 and 1.7 too low (MgO), and seven faces' affinities 0.3 and 0.4 eV off on average, and up to 0.9 and 1.2; the surface energy is untested."}, "notes": ["Layers, chains or molecules can stay where the learned potential left them, with forces under the limit, so the outer atoms' moves are unsure.", "The cut isn't flat, but goes round some atoms.", "The cut breaks no bond between nearest neighbours.", "The slab is bare and stoichiometric. A learned potential (PET-OMat) chose its cut and starting positions, from which r²SCAN+rVV10 relaxed it, with its middle held. A reconstruction may have been missed.", "The remaining notes are on the crystal's structure and ground state.", "The gap in r²SCAN+rVV10 is typically 20 to 30% too narrow, by our tests."], "structure": {"cell": {"a": 8.985, "b": 11.466, "c": 10.561}, "sites": [["Ge", "4a", 0, 0.0764, -0.003], ["C", "4a", 0, 0.2236, 0.5844], ["C", "4a", 0, 0.4255, 0.2939], ["C", "8b", 0.1446, 0.3796, 0.3491], ["C", "8b", 0.1447, 0.2846, 0.6169], ["H", "4a", 0, 0.1423, 0.6398], ["H", "4a", 0, 0.1959, 0.4852], ["H", "4a", 0, 0.4017, 0.1932], ["H", "4a", 0, 0.4791, 0.7974], ["H", "8b", 0.1504, 0.2845, 0.3481], ["H", "8b", 0.1475, 0.3112, 0.716], ["H", "8b", 0.2394, 0.2274, 0.5983], ["H", "8b", 0.2389, 0.413, 0.2948], ["Se", "8b", 0.1866, 0.4297, 0.5239], ["Cl", "4a", 0, 0.0931, 0.2169], ["Cl", "4a", 0, 0.2727, 0.9522]], "relaxed_in": "r²SCAN+rVV10", "starting_structure": "a measured one from the Crystallography Open Database", "slab": {"atoms": 138, "thickness_A": 17.2, "surface_cell": {"a": 8.99, "b": 10.56, "gamma": 90.0}}}, "values": {"surface_energy_J_per_m2": 0.12, "ionisation_energy_eV": 4.6, "electron_affinity_eV": 1.94, "ionisation_energy_hse06_eV": 4.91, "electron_affinity_hse06_eV": 1.62, "gap_at_face_eV": 2.67, "tensile_surface_stress_averaged_over_directions_N_per_m": 0.0, "outer_atoms_move_out_from_slab_middle_A": {"H": -0.06}}, "ground_state": {"method": "r²SCAN+rVV10", "program": "dft", "energy_above_hull_meV_per_atom": 98, "magnetic_order": "none"}, "run_times": {"this_property": ["The learned potential PET-OMat, first guess at the structure, which DFT may not use (46 atoms): 21 s on 4 vCPUs (Intel Xeon).", "The learned potential PET-OMat, screening and relaxations of candidate slabs, 7 runs: from 7 s (at most 128 atoms) to 14 min (at most 200 atoms, 8 faces) on 16 vCPUs, summing to 40 min.", "r²SCAN+rVV10 relaxation in a fixed cell, 6 runs (cell with vacuum): from 49 s (138 atoms, 4 k-points, 7 steps) to 2.5 min (138 atoms, 6 k-points, 10 steps) on 16 vCPUs, summing to 8.8 min.", "r²SCAN+rVV10 single point, 20 runs: from 9 s (46 atoms, 3×3×3 k-mesh) to 3.2 min (138 atoms, 64 k-points, cell with vacuum) on 16 vCPUs, summing to 13 min.", "r²SCAN+rVV10 single point with band energies, 4 runs: from 10 s (46 atoms, 24 k-points, bands at 1 k-point) to 93 s (138 atoms, 6 k-points, bands at 14 k-points, cell with vacuum) on 16 vCPUs, summing to 4.2 min.", "r²SCAN+rVV10 single point with band energies (46 atoms, 16 k-points, bands at 1 k-point): 21 s on 4 vCPUs (AMD EPYC).", "HSE06 single point with band energies (46 atoms, 24 k-points, bands at 2 k-points): 49 s on 32 vCPUs (Intel Xeon).", "HSE06 single point, 3 runs (92 atoms, 4 k-points, cell with vacuum): 78 s to 1.9 min each on 16 vCPUs (AMD EPYC), summing to 4.6 min.", "Together these used 19 vCPU-hours.", "These runs were for 7 cuts of its faces together."]}}